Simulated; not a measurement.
{"series": "Loss of a proton from Sr(II) with 1 × L, at a net charge of +2", "what_changes": "the ligand L", "about": "These values are gathered from the members' own records, and the series may have further members that aren't given here. A pair of members is compared in the methods that have both. The methods disagree on it if two put it in opposite orders, each by more than any stated margin, and it's otherwise too close to tell if one is within that margin. Signs are counted likewise. A percentage is null where the mean size is within the margin. Agreement between methods doesn't show that they're right.", "quantities": [{"quantity": "pKa, with 12 outer waters", "methods_and_checks": ["Single points in def2-TZVPD and SMD water, with any CCSD(T) in a local approximation (DLPNO) and near its basis limit, on B3LYP-D4's structures and vibrations of the lowest forms that a learned potential proposed, at 25 °C. Any CCSD(T) has ωB97M-V's outer waters. All methods share their arrangements, which scatter by about 6 kJ/mol a solute, so small differences between members may be chance. Against 183 pKa values of complexes and oxoacids that were measured, or follow from measured constants, ωB97M-V's values with 12 outer waters were 1.6 powers of ten off on average (26% of their mean size), with a mean error of −0.3. The other methods' average misses were: PBE0-D3(BJ) 2.2, r²SCAN-D4 2.6, CCSD(T) 2.1 (on 81). Between like-charged cases that differ only in the ion or the ligand, the 1548 changes were off by 55% of their measured mean size, and 90% of the 1221 of a power of ten or more had the right sign. Within one oxidation state, the 563 changes were off by 80% of their measured mean size, and 85% of the 362 of a power of ten or more had the right sign. The check of ωB97M-V, whose marks were 2 powers of ten, 50% and 85%, was missed. "], "members": [{"member": "ammonia", "note": "[Sr(NH₃)(H₂O)₈]²⁺ ⇌ [Sr(NH₃)(OH)(H₂O)₅]⁺ + 2 H₂O + H⁺.", "ωB97M-V": 13.1, "PBE0-D3(BJ)": 9.7, "r²SCAN-D4": 10.3}, {"member": "hydroxylamine", "note": "[Sr(NH₂OH)(H₂O)₇]²⁺ ⇌ [Sr(NH₂OH)(OH)(H₂O)₆]⁺ + H⁺.", "ωB97M-V": 14.0, "PBE0-D3(BJ)": 11.8, "r²SCAN-D4": 11.9}], "agreement": {"margin": 0.5, "all methods": {"on_each_member's_sign": {"agree": 2, "disagree": 0}, "on_each_pair's_order": {"agree": 1, "disagree": 0}}, "PBE0-D3(BJ) against ωB97M-V": {"on_each_member's_sign": {"agree": 2, "disagree": 0}, "on_each_pair's_order": {"agree": 1, "disagree": 0}, "mean_difference": -2.8, "mean_absolute_difference_as_percent_of_the_mean_size": 20.7, "mean_absolute_difference_in_changes_between_members_as_percent_of_their_mean_size": 133.3}, "r²SCAN-D4 against ωB97M-V": {"on_each_member's_sign": {"agree": 2, "disagree": 0}, "on_each_pair's_order": {"agree": 1, "disagree": 0}, "mean_difference": -2.45, "mean_absolute_difference_as_percent_of_the_mean_size": 18.1, "mean_absolute_difference_in_changes_between_members_as_percent_of_their_mean_size": 77.8}}}, {"quantity": "pKa, with no outer waters", "methods_and_checks": ["Single points in def2-TZVPD and SMD water, with any CCSD(T) in a local approximation (DLPNO) and near its basis limit, on B3LYP-D4's structures and vibrations of the lowest forms that a learned potential proposed, at 25 °C. Each species' form was chosen by ωB97M-V, allowing for outer waters, and so needn't be its lowest without them, or in another method. Against 184 pKa values of complexes and oxoacids that were measured, or follow from measured constants, ωB97M-V's values with no outer waters were 3.7 powers of ten off on average (61% of their mean size), with a mean error of −1.6. The other methods' average misses were: PBE0-D3(BJ) 3.7, r²SCAN-D4 3.6, LC-ωPBE-D3(BJ) 3.8, CCSD(T) 4.3 (on 98). Between like-charged cases that differ only in the ion or the ligand, the 1583 changes were off by 91% of their measured mean size, and 87% of the 1256 of a power of ten or more had the right sign. Within one oxidation state, the 564 changes were off by 118% of their measured mean size, and 85% of the 363 of a power of ten or more had the right sign. The check of ωB97M-V, whose marks were 2 powers of ten, 50% and 85%, was missed. "], "members": [{"member": "ammonia", "note": "[Sr(NH₃)(H₂O)₈]²⁺ ⇌ [Sr(NH₃)(OH)(H₂O)₅]⁺ + 2 H₂O + H⁺.", "ωB97M-V": 13.5, "PBE0-D3(BJ)": 15.5, "r²SCAN-D4": 15.4, "LC-ωPBE-D3(BJ)": 15.2}, {"member": "hydroxylamine", "note": "[Sr(NH₂OH)(H₂O)₇]²⁺ ⇌ [Sr(NH₂OH)(OH)(H₂O)₆]⁺ + H⁺.", "ωB97M-V": 11.8, "PBE0-D3(BJ)": 14.1, "r²SCAN-D4": 12.4, "LC-ωPBE-D3(BJ)": 14.6}], "agreement": {"margin": 0.5, "all methods": {"on_each_member's_sign": {"agree": 2, "disagree": 0}, "on_each_pair's_order": {"agree": 1, "disagree": 0}}, "PBE0-D3(BJ) against ωB97M-V": {"on_each_member's_sign": {"agree": 2, "disagree": 0}, "on_each_pair's_order": {"agree": 1, "disagree": 0}, "mean_difference": 2.15, "mean_absolute_difference_as_percent_of_the_mean_size": 17.0, "mean_absolute_difference_in_changes_between_members_as_percent_of_their_mean_size": 17.6}, "r²SCAN-D4 against ωB97M-V": {"on_each_member's_sign": {"agree": 2, "disagree": 0}, "on_each_pair's_order": {"agree": 1, "disagree": 0}, "mean_difference": 1.25, "mean_absolute_difference_as_percent_of_the_mean_size": 9.9, "mean_absolute_difference_in_changes_between_members_as_percent_of_their_mean_size": 76.5}, "LC-ωPBE-D3(BJ) against ωB97M-V": {"on_each_member's_sign": {"agree": 2, "disagree": 0}, "on_each_pair's_order": {"agree": 1, "disagree": 0}, "mean_difference": 2.25, "mean_absolute_difference_as_percent_of_the_mean_size": 17.8, "mean_absolute_difference_in_changes_between_members_as_percent_of_their_mean_size": 64.7}}}]}